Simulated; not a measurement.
{"formula": "LaMg4Cu2", "space_group": "Cmmm", "property": "orbital make-up of the electronic states", "method": {"name": "r²SCAN, with Löwdin's projections of the states", "program": "our DFT code", "known_error": "In our tests on 61 crystals, our DFT code and VASP agreed within 0.05 eV on a centre and 1 point on a share nine times in ten, but another choice of orbitals often changes a share by 10 to 60% of itself, and typically moves a centre by 0.1 eV, or by 0.3 for an early metal's d and 0.7 for a metal's p."}, "notes": ["Our DFT code projects the states on free atoms' orbitals, made orthogonal by Löwdin's method, and our own script averages over energy, so counts and shares are approximate.", "A shell's centre is the mean energy of the middle 80% of its filled states, over all its element's atoms, and its marks are the means around their 10% and 90% points. Its count includes its share of the bonds, so a formally empty shell has one too.", "Energies are from the Fermi level, and states are counted down to −12 eV, or −17 for La 5d. A shell may have gaps between its marks, so its centre is a mean and needn't be a level. Weight in a distant band can pull a mark far out, and the centre too.", "Densities of states are of both spins, and are converged to about 5%, except beside narrow peaks and in dips. Those at the Fermi level are averaged over about 0.1 eV, so beside a steep edge they take in its tail.", "The d shell of La is wide enough to take in part of the neighbours' states, so its weight in the filled states and at the Fermi level can be too high.", "The f shell of La is empty in the free atom, so its count is mixed in from other states, and its weight in the filled states and at the Fermi level depends much on the projection."], "caution": "Some of these results are doubtful; see the notes after them.", "values": {"filled_shells": {"La 5d": {"electrons_per_atom": 2.5, "centre_eV": -1.78, "lower_mark_eV": -4.1, "upper_mark_eV": -0.2}, "La 4f": {"electrons_per_atom": 0.1, "centre_eV": -1.43, "lower_mark_eV": -3.3, "upper_mark_eV": -0.1}, "Cu 3d": {"electrons_per_atom": 9.8, "centre_eV": -3.05, "lower_mark_eV": -3.5, "upper_mark_eV": -2.5}}, "states_at_the_fermi_level_per_eV_per_atom": 0.58, "mean_states_per_eV_per_atom_in_ranges_from_the_fermi_level": {"−1.5 to 0 eV": 0.48, "−0.3 to 0 eV": 0.6, "0 to 0.3 eV": 0.55, "0 to 1.5 eV": 0.53}, "shares_at_the_fermi_level_percent": {"La 5d": 34, "Cu 3d": 5, "La 4f": 3, "the rest": 59}, "states_at_the_fermi_level_per_eV_per_atom_of_its_element": {"La 5d": 1.38, "La 4f": 0.11, "Cu 3d": 0.092}}, "structure": {"cell": {"a": 4.289, "b": 16.568, "c": 4.254}, "sites": [["La", "2a", 0, 0, 0], ["Mg", "4i", 0, 0.323, 0], ["Mg", "4j", 0, 0.1758, 0.5], ["Cu", "4j", 0, 0.4263, 0.5]], "relaxed_in": "r²SCAN", "starting_structure": "a calculated one from the Alexandria database"}, "ground_state": {"method": "r²SCAN", "program": "our DFT code", "energy_above_hull_meV_per_atom": 40, "magnetic_order": "none"}, "notes_on_the_results": {"notes": ["Within 1.5 eV of the Fermi level the density of states, per eV and atom and averaged over about 0.1 eV, is highest (0.67) at +0.60 eV. Within 1.5 eV of the Fermi level it is lowest (0.40) at the lower end of that range.", "The rest of the states lies in shells that aren't named, such as most elements' outer s, or in no orbital, as between the atoms. At the Fermi level it is so large that the named shells are a poor description. Most metals' empty p shells aren't projected on, so their neighbours' counts and shares take in part of that weight.", "The remaining notes are on the crystal's structure and ground state.", "Another structure of this formula, one from Alexandria in space group P4_2/mnm, lies 12 meV per atom below the crystal."]}, "run_times": {"this_property": ["Our DFT code, r²SCAN single point with density of states (7 atoms, 648 k-points, 16×16×16 k-mesh for the density of states): 23 s on 16 vCPUs (Intel Xeon)."]}}